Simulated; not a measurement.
{"formula": "MnRuPtZn", "space_group": "F-43m", "property": "optical response and colour of a metal", "method": {"name": "r²SCAN", "program": "dft", "known_error": "In our tests on 21 metals, its reflectance near 633 nm missed the measured one by 4 percentage points in the median, but by 19 to 28 in copper, TiN and AuAl₂, and in an earlier test by 38 in VN."}, "notes": ["The spectrum is that of independent particles, without local fields or spin–orbit coupling. The free electrons' damping isn't calculated, but taken as 0.1 eV. The transitions between bands are smeared by 0.1 eV, and their lifetimes, which would smooth peaks and dips, are left out.", "A reflectance is a flat surface's at normal incidence, and the colour is that of its mirror reflection in daylight. They and ε are means over polarisations. The film is free-standing and has that mean ε, and the sunlight is AM1.5G. The sphere is far smaller than the wavelength, and a value for a range is a mean over photon energy. The dip is the lowest clear local minimum from 390 to 750 nm, and its place is only rough.", "These are the figures of the magnetic order that is given, and can change much with that order. The plasma energy and colour can be far off if the moments are false. Its magnetic order, with its orbitals, has less symmetry than the structure, and so adds to any difference between polarisations. Domains, or warmth, would average that part out.", "The lowest plasmon is taken as the first energy at which ε₁ rises through zero with an ε₂ under 2, or under 5 if that zero is sharp.", "The remaining notes are on the crystal's structure and ground state.", "r²SCAN can give a metal moments that are too large, or that the real one lacks, and can choose the wrong order."], "structure": {"cell": {"a": 6.042}, "sites": [["Mn", "4a", 0, 0, 0], ["Ru", "4c", 0.25, 0.25, 0.25], ["Pt", "4d", 0.75, 0.75, 0.75], ["Zn", "4b", 0.5, 0.5, 0.5]], "relaxed_in": "r²SCAN", "starting_structure": "a calculated one from the Alexandria database"}, "values": {"unscreened_plasma_energy_of_free_electrons_eV": 3.4, "polarisation_of_plasmon_and_onset": "in the direction in which the crystal conducts best", "lowest_plasmon_eV": null, "interband_onset_eV": null, "reflectance_percent": {"450 nm": 53, "550 nm": 53, "633 nm": 59, "650 nm": 58}, "permittivity_at_633_nm": {"ε1": -0.64, "ε2": 28}, "dip_in_reflectance": {"wavelength_nm": 420, "reflectance_percent": 51}, "interband_ε2": {"0.5 eV": 57, "0.75 eV": 48, "1 eV": 43, "1.25 eV": 40, "1.5 eV": 31, "2 eV": 26, "3 eV": 19, "5 eV": 7.4}, "plasmonic_quality_−ε1/ε2_at_633_nm": 0.02, "colour_CIELAB": {"L*": 79, "a*": 3, "b*": 2, "C*": 3}, "sunlight_absorbed_by_an_opaque_piece_percent": 41, "daylight_through_a_10_nm_film_percent": 20, "width_of_hyperbolic_range_eV": null, "absorption_of_a_small_sphere_in_water_um2_per_um3": {"400 to 700 nm": 12, "700 to 1350 nm": 4.1}, "mean_interband_ε2_from_800_to_2500_nm": 43}, "ground_state": {"method": "r²SCAN", "program": "dft", "energy_above_hull_meV_per_atom": 81, "magnetic_order": "antiferromagnetic"}, "notes_on_the_results": {"notes": ["The free electrons' plasma energy is 3.40 eV (3.8 at 35° from b, 3.8 at 44° from a and 2.4 at 55° from c). The plasmon is given for light polarised in the direction in which the crystal conducts best. That polarisation's ε₁ first rises through zero at 1.18 eV, but with an ε₂ of 38 that is too damped to count as a plasmon. That polarisation has no plasmon up to 24 eV.", "For light polarised in the direction in which the crystal conducts best, the ε₂ of the transitions between bands is already over 1 at 0.3 eV, the lowest energy that is looked at, so no onset is given.", "At 633 nm, by axis, ε is −1.5 + 28i at 35° from c, −1.5 + 28i at 45° from b and 1.1 + 27i at 55° from c. Depending on the polarisation, the reflectance runs from 58 to 60%, a contrast of 2 points.", "The absorption of a small sphere of it in water has no strong, clear peak between 0.5 and 5 eV, but rises to 72 μm² per μm³ by 5 eV. The sphere's plasmon needs ε₁ near −3.5 and a small ε₂.", "From 0.36 eV to 1.17 eV, ε₁ is negative for one polarisation and positive for another, and that is the widest of several such stretches. But to count as hyperbolic it has to be larger in size than ε₂ in both, and no such range is 0.05 eV wide. Within that stretch it comes nearest at 0.42 eV, where ε is −41 + 97i at 45° from a and 18 + 40i at 55° from c.", "The order of its spins splits polarisations that the structure makes alike, so its contrast between polarisations and any hyperbolic range may owe something to that order, and aren't given as values."]}, "run_times": {"this_property": ["r²SCAN single point with independent-particle optics (8 atoms, 864 k-points, 128 bands, k·p interpolation between the k-points, spin-polarised): 6.2 min on 4 vCPUs (Intel Xeon)."]}}